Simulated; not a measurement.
{"formula": "MgMn5Se6", "space_group": "C2/m", "property": "lattice thermal conductivity", "of": {"temperature_K": 600}, "method": {"name": "the phonons' Boltzmann equation with three-phonon, four-phonon and isotope scattering but none by spins, and wave-like tunnelling between branches, on forces from r²SCAN", "program": "The DFT code, phono3py 4.13 and FourPhonon 1.3, with our own scripts for the force constants", "known_error": "In our tests near 300 K, some in PBEsol, crystals that were too anharmonic for this method or had imaginary modes came out at 0.3 to 4 times the measured value."}, "notes": ["The crystal is taken as perfectly ordered, and any mixing of its elements on one kind of site, as in a solid solution, would usually lower the conductivity, and greatly if their masses differ widely.", "An element's sites are numbered in the order in which the structure lists them.", "Wavevectors q are in the reciprocal axes of the conventional cell. After ≡ comes the shortest equivalent one.", "The remaining notes are on the crystal's structure and ground state.", "r²SCAN can choose the wrong magnetic order, or give one to a crystal that really has none."], "caution": "Some of these results are doubtful; see the notes after them.", "structure": {"cell": {"a": 6.657, "b": 11.522, "c": 6.656, "beta": 109.42}, "sites": [["Mg", "2a", 0, 0, 0], ["Mn", "2d", 0, 0.5, 0.5], ["Mn", "4g", 0, 0.3337, 0], ["Mn", "4h", 0, 0.1671, 0.5], ["Se", "4i", 0.2509, 0, 0.7484], ["Se", "8j", 0.2496, 0.3327, 0.7501]], "relaxed_in": "r²SCAN", "starting_structure": "a calculated one from the Alexandria database"}, "values": {"conductivity_W_per_m_K": null}, "ground_state": {"method": "r²SCAN", "program": "dft", "energy_above_hull_meV_per_atom": 39, "magnetic_order": "antiferromagnetic"}, "notes_on_the_results": {"notes": ["The conductivity isn't settled, since in displacements as large as thermal motion's at 600 K the cubic forces are 34.5% of the harmonic ones, and we trust force constants of the lattice at rest only up to 30%. The fitted force constants give no imaginary phonon.", "Its phonons' widths are on average 9.7% of their frequencies, where we trust this perturbation theory only up to 8%. Without four-phonon scattering, whose calculated rates are unsure once they are so high, the mean width would be 5.4%. The solution itself came to 1.66 W/(m K), as a mean over directions. That and the figures below may be far off, and count as no values. In our tests, crystals that were too anharmonic mostly came out at 0.4 to 0.9 times their measured conductivities, but CuI at 4 times. The force constants were fitted to the forces in 58 randomly displaced supercells, with Born charges found by perturbation theory with PBEsol+U, on the crystal as relaxed in that, with a U of 3.9 eV on Mn.", "By direction, the solution came to 1.75 W/(m K) along a, 1.56 along b and 1.70 along c, and its principal values are 1.56, 1.63 and 1.78. The lowest lies along b.", "The forces are those of the antiferromagnetic state that was calculated, at 0 K. Its spins then have less symmetry than the crystal, so the fit averages the force constants over their domains, and misses the harmonic forces by 3.8%. Heat that the spins carry is left out, and so is their scattering of phonons. That scattering would lower the lattice's part, above all where the spins are disordered. In our test at 300 K, MnF₂, MnO and MnTe, and NiO and Fe₂O₃ with a U, came out at 0.7 to 1.4 times their measured conductivities, but Cr₂O₃ at 3.4 times.", "The heat capacity is 2.05 MJ/(m³ K). In displacements as large as classical thermal motion's, the cubic forces are 34% of the harmonic ones. The strongest bonds set that figure, which says little of a loosely held atom. Over all the modes, most of which carry little heat, the phonons' widths are on average 9.7% of their frequencies, and would be 5.4% without four-phonon scattering. Four-phonon collisions make 25% of the scattering of those that carry the heat.", "Half of the heat is carried by phonons below 43 cm⁻¹, and nine tenths below 112, in a spectrum that reaches 256. Half is carried by free paths of over 13 nm, in modes that hold 0.50% of the heat capacity. Half is carried by phonons that are faster than 2.5 km/s, and half by those that live longer than 4.7 ps. These medians follow whichever modes still carry the heat, so more scattering can raise them.", "By frequency, in steps of 20 cm⁻¹ from zero, the shares of the heat are 16, 30, 18, 13, 9, 6 and 4%, with 4% above 140. By branch, counted from the lowest at each wavevector, the first 6 carry 36, 17, 21, 2, 3 and 2%, and the other 30 together 19%.", "These are the 8 modes with the largest shares of the heat on this mesh of 810 wavevectors, each with its number of equivalent wavevectors, its frequency, speed and lifetime, and their joint share: branch 2 at q = (1/9, 0, −1/9), ×2, 18 cm⁻¹, 2.6 km/s, 110 ps, 5.0%; branch 1 at q = (1/9, 0, −1/9), ×2, 18 cm⁻¹, 2.5 km/s, 110 ps, 4.8%; branch 1 at q = (0, 1/5, 0), ×2, 15 cm⁻¹, 2.6 km/s, 110 ps, 4.8%; branch 3 at q = (0, 0, 1/9), ×2, 29 cm⁻¹, 4.8 km/s, 27 ps, 4.2%; branch 3 at q = (1/9, 0, 0), ×2, 29 cm⁻¹, 4.8 km/s, 27 ps, 4.0%; branch 1 at q = (1/9, 1/5, 0), ×4, 22 cm⁻¹, 2.5 km/s, 50 ps, 3.7%; branch 1 at q = (1/9, 0, 1/9), ×2, 27 cm⁻¹, 2.7 km/s, 54 ps, 2.0%; branch 3 at q = (0, 1/5, 0), ×2, 28 cm⁻¹, 4.8 km/s, 11 ps, 1.7%. The modes nearest Γ also stand for the longer waves that the mesh misses, so their shares, and those of the lowest frequencies, depend on the mesh. The four-phonon rates are sampled at random, so the lifetime and share of a mode that is scattered mostly that way can be far off.", "It would be 32% higher without four-phonon scattering, the same with one isotope of each element, and 1% higher by relaxation times. Tunnelling between modes gives 31% of it, or 0.51 W/(m K), which is left out of the shares of the heat above. Our own correction for the longest sound waves, which phono3py's mesh samples poorly, gives 11% of the conductivity. In grains of 100 nm, whose walls scatter every phonon, it is 1.33 W/(m K), or 80% as much. That includes 0.51 W/(m K) of tunnelling, which was calculated again with the walls' scattering added to the modes' widths. Of the heat in those grains, tunnelling aside, half is carried below 60 cm⁻¹ and nine tenths below 125, and the lowest three branches carry 64%. With tunnelling, the conductivity within such a grain is 1.36 W/(m K) along a, 1.28 along b and 1.34 along c. Tunnelling isn't calculated again for the mean values without four-phonon scattering and with one isotope of each element, but is held at 0.51 W/(m K).", "By the fitted force constants, the lowest optical mode at Γ is 83 cm⁻¹, with 73% of its kinetic energy on Mn (41% on Mn3 and 32% on Mn2) and 27% on Se (18% on Se1); and the lowest mode of the waves that double the cell, at the zone-boundary point q = (1, 0, 0) ≡ (0, 1, 0), is 59 cm⁻¹, moving the atoms mostly along b, with 57% of its kinetic energy on Mn (23% on Mn3 and 17% on Mn2) and 41% on Se (27% on Se2 and 13% on Se1). A mode can be low because its atoms are heavy, so these shares needn't show which atom is held most loosely.", "At 600 K its phonons are strongly damped. Heat then also shifts their frequencies, which is left out, and can change the value by a third or more. This cell is nearly made up of copies of a smaller one, whose branches it folds together, so tunnelling's share isn't settled. In our test, on structures that a learned potential relaxed and with its forces, practically pure MgO, Si and AlN in cells of 16 to 64 atoms got 11 to 25% less conductivity than in their own cells, and up to 22% of it counted as tunnelling, against under 1%.", "A separate calculation of its harmonic spectrum, by frozen waves, found no imaginary mode at its own wavevectors.", "The remaining notes are on the crystal's structure and ground state.", "In its magnetic order, a distortion shifts atoms by up to 0.02 Å, which is averaged out in the structure that is given.", "Without a U, the gap in r²SCAN of a compound with moments on an open d shell can be several times too narrow."]}, "run_times": {"this_property": ["Drawing of randomly displaced supercells: 3 s on 4 vCPUs (Intel Xeon).", "r²SCAN single point, 62 runs (spin-polarised): from 25 s (72 atoms, 4 k-points) to 3.8 min (120 atoms, 4 k-points) on 16 vCPUs, summing to 91 min.", "PBEsol+U single point (24 atoms, 18 k-points, spin-polarised): 27 s on 4 vCPUs (AMD EPYC).", "PBEsol+U single point (24 atoms, 90 k-points, spin-polarised): 21 s on 16 vCPUs (AMD EPYC).", "PBEsol+U relaxation (24 atoms, 18 k-points, spin-polarised, 4 steps): 11 s on 16 vCPUs (AMD EPYC).", "PBEsol+U single point with band energies, 4 runs (24 atoms, 90 k-points, spin-polarised): from 28 s (bands at 15 k-points) to 58 s (bands at 81 k-points) on 16 vCPUs (AMD EPYC), summing to 2.9 min.", "PBEsol+U DFPT permittivity and Born charges with their ground state (24 atoms, 32 k-points, further k-points of its own for the field's response, spin-polarised): 4.9 min on 16 vCPUs (AMD EPYC).", "phono3py and FourPhonon, phonon Boltzmann transport with three-phonon scattering and randomly sampled four-phonon processes, after a fit of force constants to given forces (12 atoms, 810 three-phonon q-points): 6.3 min on 16 vCPUs (Intel Xeon).", "Together these used 28 vCPU-hours."]}}